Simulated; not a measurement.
{"formula": "AgAlS2", "space_group": "I-42d", "property": "the gap's shift by zero-point motion and by warming, and its slope", "method": {"name": "the gap with temperature, starting from the crystal as relaxed in r²SCAN", "program": "VASP 6.6.1; our DFT code; the learned potential PET-OMAD; the learned potential PET-MAD", "settings": {"functional": "r2SCAN"}, "run_in": "r²SCAN", "by_quantity": ["band gap: r²SCAN's gap plus its shift to 300 K, by r²SCAN's harmonic phonons, and in part a learned potential's expansion of a structure that it relaxed and DFT didn't", "slope of the gap with temperature, zero-point shift of the gap: r²SCAN's harmonic phonons, and in part a learned potential's expansion of a structure that it relaxed and DFT didn't"], "in_general": "Second-order perturbation theory (Allen, Heine and Cardona, non-adiabatic) shifts the ground state's band edges by PBEsol's or r²SCAN's harmonic phonons, corrected for long polar waves. Thermal expansion comes from a learned potential, which relaxes the crystal itself, and its effect from the ground state's method. Anharmonicity, spin–orbit coupling and excitons are omitted. PBE's zero-point shifts mostly lie within 25% of measured ones (Miglio and others, 2020), and slopes are usually too gentle. A run that names no functional takes r²SCAN where the tool allows that for the crystal, and otherwise PBEsol. In our tests on 15 crystals, r²SCAN's zero-point shifts were 40% over measured ones at the median. PBEsol's shifts are ABINIT's or Quantum ESPRESSO 7.5's, with our own pseudopotentials. r²SCAN's are VASP's, from displaced supercells. Our scripts join the sums and work out α, the expansion, supercells' force constants and, outside ABINIT, the longest waves."}, "values": {"zero-point_shift_of_the_gap_with_r²SCAN's_phonons_in_meV": -156, "shift_of_the_gap_at_300_K_from_the_static_crystal's_with_r²SCAN's_phonons_in_meV": -245, "change_of_the_gap_with_temperature_near_300_K_with_r²SCAN's_phonons_in_meV/K": -0.502, "change_of_the_gap_with_temperature_near_300_K_at_a_fixed_lattice_with_r²SCAN's_phonons_in_meV/K": -0.458, "zero-point_shift_of_the_gap_at_a_fixed_lattice_with_r²SCAN's_phonons_in_meV": -135, "shift_of_the_gap_at_300_K_at_a_fixed_lattice_with_r²SCAN's_phonons_in_meV": -221, "band_gap_at_300_K_with_r²SCAN's_phonons_in_eV": 2.26, "Fröhlich_coupling_α_of_the_more_strongly_coupled_carrier_with_r²SCAN's_phonons": 1.3}, "structure": {"cell": {"a": 5.732, "c": 10.34}, "sites": [["Ag", "4a", 0, 0, 0], ["Al", "4b", 0, 0, 0.5], ["S", "8d", 0.2953, 0.25, 0.125]], "relaxed_in": "r²SCAN", "starting_structure": "a measured one from the Crystallography Open Database"}, "notes_on_the_results": {"notes": ["The gap with temperature, by the non-adiabatic theory of Allen, Heine and Cardona in VASP, with r²SCAN's electrons and harmonic phonons in the ground state's own cell. Between the ground state's band edges this calculation has a gap of 2.48 eV.", "At a fixed lattice, zero-point motion moves the valence edge (at a point near k = (0.57, 0, 0)) by +84 meV and the conduction edge (at Γ) by −51, and so the gap by −135. At 300 K these are +140, −81 and −221 meV.", "For comparison, the long-range field of polar phonons alone would bind a hole by 57 meV (α = 1.3, with ⟨√m⟩² = 1.5 electron masses), and an electron by 23 meV (α = 0.54, with ⟨√m⟩² = 0.24 electron masses). That is Fröhlich's αħω, with ε∞ = 5.3, ε₀ = 7.6 and a mean polar phonon of 44 meV. The Born charges and ε∞ are by perturbation theory in our DFT code, with r²SCAN.", "The phonons' mean energy is 28 meV. The atoms' root mean square displacements along one axis at 0 and 300 K are, in pm: Al 5.2 and 10.0; S 5.3 and 11.0; Ag 5.5 and 16.7.", "The thermal expansion is by the quasi-harmonic approximation to first order, in the learned potential PET-OMAD, on a structure that the potential relaxed and DFT didn't. Put on the ground state's own cell, it changes the volume by +0.51% at 0 K and +0.41% at 300 K, by which temperature it has changed a by +0.83% and c by −1.24%. In r²SCAN that moves the gap by −22 and −25 meV, with a slope of −0.044 meV/K near 300 K. A second learned potential, PET-MAD, gives its own expansion, likewise of a structure that it relaxed, by which the gap in r²SCAN moves by −19 and −31 meV, with a slope of −0.072 meV/K. Such potentials' expansions are typically 10 to 20% off measurement, and they often err on which axis expands more.", "In all, the gap lies −156 meV from the static crystal's at 0 K, and −245 meV at 300 K. Near 300 K it changes by −0.502 meV/K: −0.458 by vibrations and −0.044 by expansion. With r²SCAN's static gap of 2.50 eV, that leaves 2.26 eV at 300 K.", "The phonons were calculated in one supercell, of 64 atoms and with one wave vector for its electrons, and interpolated to a mesh of 14×14×14, with a correction for longer polar waves. Halving that mesh moves the shifts at 0 and 300 K by 11 and 7 meV, and the slope by 0.07 meV/K. Another valley lies close to the valence edge, and may shift differently. The sum's broadening, of 20 meV, makes the polar phonons' part of the slope a tenth or two too steep. The interpolation has the atoms' dipoles but not their quadrupoles, which overstates the piezoelectric coupling to sound, and can steepen the gap's fall by a few hundredths of a meV/K."], "on_the_method": {"caveats": ["A second learned potential, PET-MAD, gives its own expansion, likewise of a structure that it relaxed, by which the gap in r²SCAN moves by −19 and −31 meV, with a slope of −0.072 meV/K. Such potentials' expansions are typically 10 to 20% off measurement, and they often err on which axis expands more."]}}, "run_times": {"this_calculation": ["Our DFT code, r²SCAN single point, 8 runs (8 atoms): from 4 s (5×5×5 k-mesh) to 23 s (245 k-points) on 4 vCPUs (Intel Xeon), summing to 2.1 min.", "Our DFT code, r²SCAN DFPT permittivity and Born charges with their ground state (8 atoms, 5×5×5 k-mesh, 5×5×5 k-mesh for the density and further k-points of its own for the field's response): 23 s on 16 vCPUs (Intel Xeon).", "The learned potential PET-OMAD, relaxation, and quasi-harmonic phonons in supercells (8-atom unit cell): 2.0 min on 4 vCPUs (AMD EPYC).", "Our DFT code, r²SCAN single point with band energies, 10 runs (8 atoms, 75 k-points): from 5 s (bands at 13 k-points) to 23 s (bands at 39 k-points) on 4 vCPUs (Intel Xeon), summing to 2.4 min.", "The learned potential PET-MAD, relaxation, and quasi-harmonic phonons in supercells (8-atom unit cell): 2.6 min on 4 vCPUs (AMD EPYC)."]}}